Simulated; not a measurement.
{"formula": "Cu4SnGe", "space_group": "Cmcm", "property": "Mössbauer parameters", "of": {"nucleus": "119Sn"}, "method": {"name": "r²SCAN", "program": "dft", "known_error": "In our tests its isomer shifts missed 27 measured ones by 0.12 mm/s on average, and its splittings were typically a quarter off, and too large for tin(II)."}, "notes": ["The parameters are for atoms at rest. Velocities are for the γ ray of 23.87 keV. The splitting has the sign of eQVzz, for the excited level's tabulated quadrupole moment Q of −132 mb (Stone, IAEA, INDC(NDS)-0833, 2021).", "The isomer shift is against CaSnO₃ or SnO₂, from the density at the nucleus by a straight line that is fitted to the measured shifts of 27 sites. How well it ranks similar crystals hasn't been tested.", "Spin–orbit coupling is left out, which can move the gradients at and beside Sn. In our tests it moved some heavy elements' by next to nothing, and Bi's in Bi₂Se₃ by over half.", "The remaining notes are on the crystal's structure and ground state.", "r²SCAN puts grey tin, the reference for Sn, about 0.1 eV per atom too far below white tin, the metal (against the real difference in Mehl et al., arXiv:2010.07168). So a metal's formation energy can be about 0.1 eV too high for each Sn atom, as our fit to measured intermetallics also finds, with a wide scatter. That changes its energy above the hull only where elemental Sn is a competing phase."], "values": {"sites": {"Sn": {"isomer_shift_mm_per_s": 2.01, "quadrupole_splitting_mm_per_s": 1.23, "Vzz_1e21_V_per_m2": -14.8, "asymmetry": 0.12, "Vzz_axis": "along b (towards a neighbouring Cu)"}}}, "structure": {"cell": {"a": 3.79, "b": 17.827, "c": 5.113}, "sites": [["Cu", "4a", 0, 0, 0], ["Cu", "4c", 0, 0.4264, 0.25], ["Cu", "8f", 0, 0.1423, 0.5001], ["Sn", "4c", 0, 0.2728, 0.25], ["Ge", "4c", 0, 0.5722, 0.25]], "relaxed_in": "r²SCAN", "starting_structure": "a calculated one from the Alexandria database"}, "ground_state": {"method": "r²SCAN", "program": "dft", "energy_above_hull_meV_per_atom": 34, "magnetic_order": "none"}, "notes_on_the_results": {"notes": ["By Löwdin's projections, Sn's valence shell holds 1.58 s and 2.92 p electrons, of which the p orbital along the axis of Vzz holds 1.15 electrons, and the two across it 0.88 each on average. These counts move charge from anions to cations, so they compare only between sites with like neighbours, and to about 0.03 electron. In our tests such counts followed large changes of a gradient, but not always those of about 10%. In a few test crystals an s electron was worth about +3.6 mm/s of shift, and a p electron −0.4."]}, "run_times": {"this_property": ["r²SCAN single point with electric field gradients, 2 runs (12 atoms): 13 s (560 k-points) and 20 s (1,188 k-points) on 16 vCPUs (AMD EPYC).", "r²SCAN single point (12 atoms, 560 k-points): 21 s on 16 vCPUs (AMD EPYC).", "Together these used 14 vCPU-minutes."]}}